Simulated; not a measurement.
{"formula": "Cs2PbCl3F", "space_group": "Immm", "property": "spin–orbit splittings at the band edges", "method": {"name": "r²SCAN with spin–orbit coupling", "program": "dft", "known_error": "In our tests on 11 semiconductors with no atom heavier than tellurium, r²SCAN's split-off energies were typically 5% under the measured ones (in Carrier and Wei, arXiv:cond-mat/0403409), while its gaps are usually too narrow, and its spin splittings have had only one test against measurement (Sakano et al., arXiv:1205.3005)."}, "notes": ["The bands, and so the gap, were made self-consistent with spin–orbit coupling, with no atom moved.", "The crystal has an inversion, which with time reversal keeps every level twofold, so no band's spins are split.", "Coordinates of k are in the reciprocal axes of the conventional cell.", "The remaining notes are on the crystal's structure and ground state.", "Without spin–orbit coupling, the gap in r²SCAN+rVV10 of a halide of Tl or Pb is typically about 10% too narrow.", "With spin–orbit coupling a gap in r²SCAN+rVV10 is usually too narrow, so it needn't be nearer the real one than the gap without."], "values": {"r²SCAN_gap_without_the_coupling_eV": 3.24, "r²SCAN_gap_with_the_coupling_eV": 2.38, "valence_top_at": "zone-boundary point k = (0.5, 0.5, 0)", "conduction_bottom_at": "zone-boundary point k = (0.5, 0.5, 0)", "valence_spin_splitting_meV": 0, "valence_spin_splitting_coefficient_α_eV_Å": 0, "conduction_spin_splitting_meV": 0, "conduction_spin_splitting_coefficient_α_eV_Å": 0}, "structure": {"cell": {"a": 4.747, "b": 5.629, "c": 17.762}, "sites": [["Cs", "4i", 0, 0, 0.3554], ["Pb", "2a", 0, 0, 0], ["Cl", "2d", 0.5, 0, 0.5], ["Cl", "4i", 0, 0, 0.1638], ["F", "2b", 0, 0.5, 0.5]], "relaxed_in": "r²SCAN+rVV10", "starting_structure": "a calculated one from the Alexandria database"}, "ground_state": {"method": "r²SCAN+rVV10", "program": "dft", "energy_above_hull_meV_per_atom": 59, "magnetic_order": "none"}, "notes_on_the_results": {"notes": ["Without the coupling, the conduction edge at the zone-boundary point k = (0.5, 0.5, 0) has three levels within 845 meV. With it, the second pair of levels there lies 1.34 eV higher than the first, and the third 1.88 eV higher. The closest fit to one threefold level has a split-off energy of 1.50 eV. That doesn't count as a value, since levels so far apart may be unrelated, and fit by chance.", "Without the coupling, the valence edge isn't a threefold level that lies clear of the other bands, so it gets no split-off energy."]}, "run_times": {"this_property": ["r²SCAN single point, 2 runs (7 atoms): 8 s (36 k-points) and 11 s (200 k-points) on 4 vCPUs (Intel Xeon).", "r²SCAN single point with band energies, 2 runs (7 atoms, 36 k-points): 7 s (bands at 63 k-points) and 9 s (bands at 22 k-points) on 4 vCPUs (Intel Xeon).", "r²SCAN+SOC single point with band energies (7 atoms, 36 k-points, with a search for the band edges over many further k-points): 13 s on 16 vCPUs (Intel Xeon).", "Together these used 5.8 vCPU-minutes."]}}